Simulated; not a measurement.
{"formula": "Na3Ce2TiSe6", "space_group": "C2/m", "property": "refractive index and optical absorption", "method": {"name": "r²SCAN+rVV10 by independent particles, moved to HSE06's gap, without excitons, local fields, phonons or spin–orbit coupling", "program": "dft", "known_error": "We have no test on magnets, and in our tests on 54 other crystals with direct gaps over 1.2 eV, it missed the refractive index measured below the gap by 3% on average."}, "notes": ["Spin–orbit coupling, which is left out, splits a partly filled f shell, and may change the gap and this spectrum markedly.", "HSE06 can hold up moments and open a false gap in a compound that is really a metal, as many with one d electron or a mixed valence are.", "The onsets share the error of HSE06's gap. In our tests on 44 magnetic insulators of 3d metals, HSE06 missed the measured gap, mostly an edge of absorption, by 0.7 eV on average, and was usually too wide.", "Coordinates of k are in the reciprocal axes of the conventional cell.", "The remaining notes are on the crystal's structure and ground state.", "r²SCAN leaves the 4f electron of trivalent Ce at the Fermi level, which can make an insulator a metal. A partly filled 4f shell has several states in r²SCAN, and a calculation can end in one that is up to 0.1 eV per atom above the lowest.", "Beside the open 4f shell of trivalent Ce, Eu or Yb, the gap in r²SCAN+rVV10 usually opens at the 4f levels, and was 4 to 8 times too narrow in our tests on five oxides.", "r²SCAN+rVV10 can choose the wrong magnetic order, or give one to a crystal that really has none."], "caution": "Some of these results are doubtful; see the notes after them.", "values": {"refractive_index_at_long_wavelengths": 2.3, "electronic_permittivity": 5.28, "refractive_index_at_589_nm": 2.53, "refractive_index_at_589_nm_by_polarisation": {"perpendicular to the ab plane": 2.33, "along a": 2.6, "along b": 2.66}, "birefringence_at_long_wavelengths": 0.178, "birefringence_at_589_nm": 0.33, "abbe_number": null, "onset_of_direct_absorption_at_1_per_μm_eV": 2.18, "onset_above_band_gap_eV": 0.14, "onset_of_direct_absorption_at_10_per_μm_eV": 2.41, "direct_absorption_at_589_nm_per_μm": 0, "efficiency_of_an_ideal_solar_cell_0.5_μm_thick_by_direct_absorption_percent": 14.0}, "structure": {"cell": {"a": 7.186, "b": 12.374, "c": 7.251, "beta": 108.99}, "sites": [["Na", "2a", 0, 0, 0], ["Na", "4g", 0, 0.3304, 0], ["Ce", "4h", 0, 0.1687, 0.5], ["Ti", "2d", 0, 0.5, 0.5], ["Se", "4i", 0.2736, 0, 0.7247], ["Se", "8j", 0.2341, 0.346, 0.7345]], "relaxed_in": "r²SCAN+rVV10", "starting_structure": "a calculated one from the Alexandria database"}, "ground_state": {"method": "r²SCAN+rVV10", "program": "dft", "energy_above_hull_meV_per_atom": 40, "magnetic_order": "ferromagnetic", "kind_of_order_is_decided_in_this_method": false}, "notes_on_the_results": {"notes": ["Every transition is moved up by 1.98 eV, which makes the least direct gap 2.18 eV, as in HSE06. The band gap in HSE06 is 2.04 eV, and without phonons nothing is absorbed between the two.", "The transition across r²SCAN+rVV10's least direct gap, at the zone-boundary point k = (0.5, 0.5, −0.5), is weak: its Kane energy 2|p|²/m is 0.02 eV, as a mean over polarisations. That is summed over the 2 transitions within about 0.03 eV of the lowest. The first transition at that point whose mean Kane energy is 1 eV or more lies 2.32 eV higher.", "The polarisations' onsets lie close together: their spread, from where one reaches 1 per μm to where all do, is 0.06 eV.", "Up to 9 eV, the mean ε₂, smoothed by 0.1 eV, has peaks of 1.4 at 2.4 eV, 0.32 at 2.9 eV and 6.8 at 5.8 eV.", "The mean index doesn't rise from 656 nm to 486, where it is 2.43 and 2.16, so it has no Abbe number.", "Sunlight (AM1.5G) offers 13.7 mA/cm² above the band gap of 2.04 eV, of which a film 500 nm thick on a mirror, with no reflection at its front, absorbs 8.8 by direct transitions. With only the radiative loss of a perfect absorber with that gap, a film's efficiency would be 14.0%. That is as uncertain as the absorption near the edge.", "The shift exceeds the gap that it corrects, so the strength of the absorption near the edge is uncertain. Where that absorption is strong, the index is uncertain too, even at long wavelengths. In a magnet one shift for all transitions is crude, and those within an ion's own shell, which colour many such crystals, are missing. r²SCAN+rVV10 misplaces the f levels of Ce, so the transitions from or to them are unreliable.", "The remaining notes are on the crystal's structure and ground state.", "The magnetic order is undecided, since the lowest states are too close to rank with confidence.", "The gap depends on the order: in r²SCAN+rVV10 and on the same k-points, another state, with opposed spins and no net moment, has a gap that is 0.08 eV wider."]}, "run_times": {"this_property": ["HSE06 single point with band energies (12 atoms, 3×3×3 k-mesh, bands at 5 k-points, spin-polarised): 15 min on 16 vCPUs (Intel Xeon).", "r²SCAN+rVV10 single point with independent-particle optics, 2 runs (12 atoms, 192 k-points, spin-polarised): 2.8 min (1 k-point for the optics, 45 empty bands) and 19 min (85 empty bands, k·p interpolation between the k-points) on 16 vCPUs (Intel Xeon).", "Together these used 9.8 vCPU-hours."]}}